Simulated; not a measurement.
{"formula": "Ba2SiAsP", "space_group": "Pmmn", "property": "optical response and colour of a metal", "method": {"name": "r²SCAN+rVV10", "program": "dft", "known_error": "In our tests on 21 metals, its reflectance near 633 nm missed the measured one by 4 percentage points in the median, but by 19 to 28 in copper, TiN and AuAl₂, and in an earlier test by 38 in VN."}, "notes": ["The spectrum is that of independent particles, without local fields or spin–orbit coupling. The free electrons' damping isn't calculated, but taken as 0.1 eV. The transitions between bands are smeared by 0.1 eV, and their lifetimes, which would smooth peaks and dips, are left out.", "A reflectance is a flat surface's at normal incidence, and the colour is that of its mirror reflection in daylight. They and ε are means over polarisations. The film is free-standing and has that mean ε, and the sunlight is AM1.5G. The sphere is far smaller than the wavelength, and a value for a range is a mean over photon energy. The dip is the lowest clear local minimum from 390 to 750 nm, and its place is only rough.", "The lowest plasmon is taken as the first energy at which ε₁ rises through zero with an ε₂ under 2, or under 5 if that zero is sharp. The strongest peak of energy loss can lie far higher. Over 8 eV ε₁ often grazes zero, so the plasmon can be many eV wide, and another zero could have counted. Its energy hasn't been tested against measurement."], "structure": {"origin_choice": 2, "cell": {"a": 4.356, "b": 8.817, "c": 7.712}, "sites": [["Ba", "4e", 0.25, 0.0115, 0.2451], ["Si", "2a", 0.25, 0.25, 0.5892], ["As", "2a", 0.25, 0.25, 0.8911], ["P", "2b", 0.25, 0.75, 0.5367]], "relaxed_in": "r²SCAN+rVV10", "starting_structure": "a calculated one from the Alexandria database"}, "values": {"unscreened_plasma_energy_of_free_electrons_eV": 2.89, "least_unscreened_plasma_energy_over_polarisations_eV": 0.64, "polarisation_of_plasmon_and_onset": "along a", "lowest_plasmon_eV": 10.81, "interband_onset_eV": null, "reflectance_percent": {"450 nm": 34, "550 nm": 28, "633 nm": 38, "650 nm": 40}, "permittivity_at_633_nm": {"ε1": 5.1, "ε2": 4.8}, "dip_in_reflectance": {"wavelength_nm": 560, "reflectance_percent": 28}, "interband_ε2": {"0.5 eV": 51, "0.75 eV": 13, "1 eV": 6.6, "1.25 eV": 4.6, "1.5 eV": 4.8, "2 eV": 4.7, "3 eV": 7.1, "5 eV": 6.6}, "colour_CIELAB": {"L*": 62, "a*": 7, "b*": -4, "C*": 8}, "sunlight_absorbed_by_an_opaque_piece_percent": 59, "daylight_through_a_10_nm_film_percent": 56, "width_of_hyperbolic_range_eV": 1.33, "absorption_of_a_small_sphere_in_water_um2_per_um3": {"400 to 700 nm": 17, "700 to 1350 nm": 4.8}, "mean_interband_ε2_from_800_to_2500_nm": 13}, "ground_state": {"method": "r²SCAN+rVV10", "program": "dft", "energy_above_hull_meV_per_atom": 129, "magnetic_order": "none"}, "notes_on_the_results": {"notes": ["The free electrons' plasma energy is 2.89 eV (4.6 along a, 1.8 along b and 0.6 along c). The plasmon is given for light polarised along a, where the crystal conducts best. That polarisation's ε₁ first rises through zero at 2.16 eV, but with an ε₂ of 3.9 that is too damped to count as a plasmon. With such a loss a zero counts only if its width is under a fifth of its energy, and this one's width is 0.55 eV. The lowest zero that is sharp, or has little loss, is the plasmon at 10.81 eV.", "Up to 8 eV, the mean ε₂ of the transitions between bands has local peaks of 51 at 0.5 eV and 8.8 at 3.8 eV. For light polarised along a, the ε₂ of the transitions between bands is already over 1 at 0.3 eV, the lowest energy that is looked at, so no onset is given. A clear window, in which it stays under 1 just above the plasmon, is looked for only where the plasmon lies under 5 eV.", "At 633 nm, by axis, ε is −3.3 + 3.4i along a, 6.0 + 3.7i along b and 13 + 7.3i along c. Depending on the polarisation, it reflects 55% along a, 22% along b and 36% along c, a contrast of 32 points by the unrounded values.", "Between 0.5 and 5 eV, a small sphere of it in water absorbs with its most prominent peak at 1.96 eV, where its cross-section for each volume is 25 μm² per μm³ and ε is −3.3 + 3.4i for the polarisation that absorbs most. By 5 eV that cross-section has risen further, to 48. The sphere's plasmon needs ε₁ near −3.5 and a small ε₂.", "From 0.62 eV to 1.95 eV the crystal is hyperbolic: ε₁ is negative for one polarisation and positive for another, and in both larger in size than ε₂. The loss matters least at 1.24 eV, where ε is −22 + 8.4i along a, 8.5 + 4.1i along b and 11 + 2.7i along c. Its lower end is set by the negative ε₁, and just beyond it ε is −100 + 100i along a. Its upper end is set by the negative ε₁, and just beyond it ε is −3.3 + 3.4i along a."]}, "run_times": {"this_property": ["r²SCAN+rVV10 single point with independent-particle optics (10 atoms, 216 k-points, 108-point k-mesh for the optics, 146 bands, k·p interpolation between the k-points): 3.0 min on 4 vCPUs (Intel Xeon)."]}}